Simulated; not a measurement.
{"film": "amorphous In–Zn oxide (In:Zn = 5:1)", "defect": "an oxygen vacancy", "method": "Plane-wave PAW DFT in VASP 6.6.1, with the potentials In_d, Ga_d_GW, Zn, O and H, at 450 eV, in a periodic amorphous cell of about 72 metal atoms, made self-consistent at the one k-point (¼, ¼, ¼). Each run begins with a rough one in PBEsol, which in a charged cell gives a BRMIX warning, as it starts from neutral atoms. Every run is a single point at a structure that r²SCAN relaxed in our DFT code, in a cell that a learned potential had quenched. A defect's structure is a minimum from a search about one site. It needn't be the lowest there, nor its charge the stable one. The cell has one defect for about 100 O, and a uniform background cancels any charge. Its O are matched to the perfect film's by the least movement, which also names any vacant site, and a distance from the defect is from the nearest of that site and its H. r²SCAN and LAK are meta-GGAs, and HSE06 is a screened hybrid. A quadrupole coupling, as NMR sees it, is C_Q = eQV_zz/h, where V_zz is the largest principal value in size of the electric field gradient at the nucleus, with the atoms at rest and no spin. η is that tensor's asymmetry, from 0 to 1, and near 1 the sign of C_Q means little. Q is 2.85783 for ²H, −25.58 for ¹⁷O, 772 for ¹¹⁵In, 107 for ⁷¹Ga and 122 for ⁶⁷Zn, in mb (Pyykkö, Mol. Phys. 116, 1328, 2018), the last good to 8%. The cores are frozen, so their polarisation is left out. The atoms described are any H, any hydroxyl's O, the nearest metal to any H on metal and, where electrons are trapped, the nearby metal or pair of metals whose spheres gain most s electrons in r²SCAN. Beside an H, those must also match the metals that hold the electrons in our DFT code. If that leaves no O or no metal, the most changed one is added, which is that within 4 Å whose 1s level the defect moves most, up or down. In, Ga and Zn count as bonded to O within 2.65, 2.35 and 2.5 Å, and to H within 2.45, 2.2 and 2.25, and H to O within 1.3.", "film's_making": "The film is modelled by 7 cubic, periodic and stoichiometric cells of 174 atoms, with no surface and no hydrogen of their own. A learned potential cooled each from a melt, at 30 K/ps from 1,900 to 700 K, at no pressure. Most compositions were cooled more slowly, but those like this one then tend to crystallise. 1 more of this film's cells was dropped for beginning to crystallise. r²SCAN relaxed the cells to zero pressure, though a cube keeps a shear stress of about 1 GPa, and aged them: it put a vacancy (neutral, and +2) or a proton at each O, or a hydride beside each metal atom, relaxed, undid that and relaxed again, and kept any form that was over 0.04 eV lower with no O–O or metal–metal bond. A wider search can still find lower ones. A sputtered or ALD film isn't made so, and its structure may differ.", "known_errors": "Against PySCF's r²SCAN with all electrons in 11 small molecules, the gradients at In, Ga and Zn were on average 10 to 12% too small with the usual potentials, and 2 to 4% with semicore ones, which free the next s and p shells. With either they were about 4% too small at O, and 3% too large at H. In four cells of amorphous InGaZnO₄, semicore potentials raised In's by 10%, Ga's by 9% and Zn's by 4%. No value here is corrected for that. In five defects' cells with the usual potentials, a cutoff of 600 eV or four k-points moved an element's in r²SCAN by under 1% on average. No larger cell was tried, and no second code has repeated a film.", "lab_check": "Against seven measured couplings of Zn, Ga and O in crystalline oxides and hydroxides, r²SCAN's median miss was 20%, which misses our bar of 15%, LAK's 20% and HSE06's 18%. r²SCAN's were 20 to 26% too small at three Ga, 43% at the one Zn, and up to 17% too large at three O. With semicore potentials, which we tried afterwards, its median miss was 18%. We found none at In or H, or in a film.", "series": "Quadrupole couplings: oxygen vacancies in amorphous In–Zn oxide (In:Zn = 5:1)", "cell": {"name": "cell 2, site 136", "atoms_with_no_defect": "In60 Zn12 O102", "side_Å": 13.31, "film's_density_g/cm³": 6.63}, "charge": "0", "metals_about_the_vacant_site_in_the_perfect_film": "In4", "atoms_within_4_Å_of_the_defect_or_described_below,_by_their_numbers_in_this_cell,_xyz_in_Å": "the vacant site: 0.00 0.00 0.00; In 49: -1.18 0.38 1.24; In 6: -1.04 -0.06 -1.72; O 163: 0.50 1.71 1.69; O 107: 2.68 -0.52 -0.10; In 59: 2.35 1.21 0.92; In 50: 1.71 -1.74 -1.42; O 116: 1.04 -0.17 -2.68; O 138: -1.53 -1.65 2.03; O 79: 1.21 -2.91 0.43; O 172: -1.66 2.76 0.39; O 110: 1.86 2.59 -0.79; O 103: -0.63 2.21 -2.40; O 101: -1.59 -2.22 -2.12; O 128: -3.00 1.00 -1.47; O 167: 2.31 -0.34 2.61; O 72: -3.44 0.15 1.10; In 18: -0.07 3.58 -0.74; Zn 68: 1.25 1.99 -2.83; O 165: -1.11 0.55 3.63; In 35: 2.59 -2.25 1.83", "about_this_form": ["This form is a minimum in r²SCAN, but not in HSE06. Relaxing it in HSE06 in our DFT code led to another structure, with a move of 0.5 Å and a formation energy about 0.1 eV lower. All values here, HSE06's included, are at r²SCAN's structure.", "In r²SCAN this form's highest filled level lies over the conduction edge or within 0.3 eV of it, so in a larger cell the band may take its electrons.", "The film doesn't go back once this defect is undone, so its changes include a lasting rearrangement."], "nuclei": [{"nucleus": "¹⁷O of atom 165", "is": "the most changed O within 4 Å", "neighbours_(and_how_many_O_each_metal_has)": "Zn at 2.06 Å (5 O), In at 2.15 Å (5 O), In at 2.24 Å (6 O), In at 2.40 Å (5 O)", "from_the_defect_Å": 3.84, "in_the_perfect_film": "In at 2.10 Å (5 O), In at 2.12 Å (5 O), In at 2.33 Å (6 O), Zn at 2.46 Å (5 O)", "moved_from_there_Å": 0.38, "in_the_perfect_film_in_r²SCAN": {"C_Q_MHz": 2.42, "η": 0.36}, "C_Q_MHz": {"r²SCAN": -0.65, "LAK": -0.73, "HSE06": 0.6}, "η": {"r²SCAN": 0.89, "LAK": 0.71, "HSE06": 0.85}}, {"nucleus": "¹¹⁵In of atom 6", "is": "a metal with a share of the trapped electrons", "neighbours": "O at 2.19, 2.24, 2.27, 2.29 and 2.40 Å; nearest metal In at 2.99 Å", "from_the_defect_Å": 2.01, "in_the_perfect_film": "O at 2.13, 2.17, 2.18, 2.18, 2.19 and 2.20 Å; nearest metal In at 2.89 Å", "moved_from_there_Å": 0.33, "s_electrons_gained_in_r²SCAN": 0.1, "in_the_perfect_film_in_r²SCAN": {"C_Q_MHz": -99, "η": 0.28}, "C_Q_MHz": {"r²SCAN": -193, "LAK": -213, "HSE06": -212}, "η": {"r²SCAN": 0.45, "LAK": 0.4, "HSE06": 0.42}}, {"nucleus": "¹¹⁵In of atom 49", "is": "a metal with a share of the trapped electrons", "neighbours": "O at 2.19, 2.20, 2.27, 2.40 and 2.57 Å; nearest metal In at 2.99 Å", "from_the_defect_Å": 1.76, "in_the_perfect_film": "O at 2.07, 2.10, 2.12, 2.19 and 2.27 Å; nearest metal Zn at 2.94 Å", "moved_from_there_Å": 0.29, "s_electrons_gained_in_r²SCAN": 0.08, "in_the_perfect_film_in_r²SCAN": {"C_Q_MHz": -113, "η": 0.41}, "C_Q_MHz": {"r²SCAN": 196, "LAK": 198, "HSE06": 211}, "η": {"r²SCAN": 0.65, "LAK": 0.51, "HSE06": 0.57}}], "other_atoms_within_4_Å": {"columns": "the atom (and its neighbours), its distance from the defect in Å, C_Q in MHz in the perfect film in r²SCAN, the same here in r²SCAN, LAK and HSE06, and η here in r²SCAN", "rows": ["O 163 (In3) 2.45 4.24 4.09 3.82 4.33 0.28", "O 107 (In4, was In3) 2.73 4.36 4.16 3.89 4.36 0.94", "In 59 (5 O) 2.80 -414 -157 -158 -165 0.69", "In 50 (5 O, was 6 O) 2.83 231 394 390 415 0.86", "O 116 (In3Zn) 2.88 5.14 5.18 4.80 5.44 0.54", "O 138 (In2Zn2) 3.03 2.27 -1.76 -1.58 -1.96 0.75", "O 79 (In3Zn) 3.18 -2.30 -2.80 -2.58 -2.97 0.82", "O 172 (In4) 3.25 -2.48 1.71 1.64 1.85 0.74", "O 110 (In3Zn) 3.29 -3.77 3.95 3.62 4.21 0.81", "O 103 (In3Zn, was In4Zn) 3.32 -0.76 -1.78 -1.72 -1.97 0.13", "O 101 (In3Zn, was In4) 3.46 4.40 3.25 3.01 3.44 0.88", "O 128 (In4) 3.48 2.03 2.81 2.66 2.97 0.43", "O 167 (In3) 3.50 4.18 3.64 3.37 3.86 0.35", "O 72 (In2Zn2) 3.62 -3.53 -3.54 -3.46 -3.75 0.77", "In 18 (5 O) 3.66 203 -150 -147 -158 0.86", "Zn 68 (5 O) 3.68 22.3 -27.4 -28.0 -28.2 0.71", "In 35 (5 O, was 4 O) 3.89 134 121 121 128 0.76"]}, "run_times": ["r²SCAN ground state, with core levels and field gradients, in VASP, 2 runs (173 to 174 atoms): 349 to 627 s each on 16 vCPUs (AMD EPYC).", "LAK ground state, with core levels and field gradients, in VASP (173 atoms): 1,043 s on 16 vCPUs (AMD EPYC).", "HSE06 ground state, with core levels and field gradients, in VASP (173 atoms): 2,700 s on 16 vCPUs (AMD EPYC)."]}